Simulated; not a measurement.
{"formula": "FeP2", "space_group": "Pnnm", "property": "point defect", "of": {"defect": "Ge on P's site"}, "method": {"name": "r²SCAN supercell at one k-point, searched from several starting structures in PBEsol, corrected for its size, and set against HSE06's band edges", "program": "VASP 6.6.1, with our DFT code for the band edges and the permittivity, and pydefect 0.10.1 for the correction", "known_error": "Twenty-four acceptors' levels were 0.26 eV from measured ones on average, and mostly too deep; formation energies were 0.5 eV off for Schottky and Frenkel pairs, nearly all in halides, and a like calculation of neutral oxygen vacancies was 0.8 eV off."}, "notes": ["Charges from +1 to −1 were calculated, in a supercell of 72 atoms whose images lie 9.9 Å apart. There, at one mean-value k-point, away from Γ, VASP relaxed nine defect structures with PBEsol, and then, with r²SCAN, the best at each charge that the defect held. A relaxation stops, often at its first step in the second functional, once it is predicted to gain under 4 meV more in the first or 8 meV in the second, and that gain is counted. One that runs out of steps may have up to 50 meV left. The size correction (after Kumagai and Oba) uses a static permittivity of 27 to 37 by axis.", "Only the nearest neighbours are listed, so longer bonds may be left out. HSE06 may make the gap of a non-magnetic compound of Fe far too wide, as it does pyrite's by over 1 eV, so levels may lie nearer one edge or both than is given. The edges' error also passes into the formation energies of charged states, and of those with a shallow or localised carrier."], "caution": "Some of these results are doubtful; see the notes after them.", "structure": {"cell": {"a": 4.928, "b": 5.633, "c": 2.718}, "sites": [["Fe", "2a", 0, 0, 0], ["P", "4g", 0.1713, 0.3692, 0]], "relaxed_in": "r²SCAN", "starting_structure": "a calculated one from the Materials Project"}, "values": {"host_band_gap_eV": 1.57, "stable_charges": null, "transition_levels": [{"charges": "0/-1", "above_valence_band_eV": null, "below_conduction_band_eV": null}], "formation_energy_with_fermi_level_at_valence_band_top_eV": {"0": null, "-1": 1.99}, "formation_energy_with_fermi_level_in_mid_gap_eV": 1.21, "growth_for_these_energies": {"favours_the_defect": "most", "chemical_potentials_from_elements_at_0_K_eV": {"Ge": 0.0, "P": -0.4}, "in_equilibrium_with": ["elemental Ge", "solid FeP from the Materials Project"]}}, "ground_state": {"method": "r²SCAN", "program": "our DFT code", "energy_above_hull_meV_per_atom": 0, "magnetic_order": "none"}, "notes_on_the_results": {"notes": ["Aligned by the mean electrostatic potential, HSE06's valence-band top lies 0.52 eV below r²SCAN's, and its conduction-band bottom 0.40 eV above r²SCAN's, whose gap is 0.65 eV with the supercell's settings. Unless it is said below, a deep level stays put while those edges move, so its depth changes by that edge's shift.", "The level (0/−1) isn't settled: at a charge of 0, not every starting structure settled in the search for a distortion that traps its hole. Whatever that state's energy, the charges +1 and −1 cross 0.65 eV above the valence-band top and 0.92 eV below the conduction-band bottom, so the acceptor level is at least that deep.", "At a charge of −1, it has 3 Fe at 2.31 to 2.36 Å and 3 P at 2.31 to 2.71 Å, where P had 3 Fe at 2.24 Å and 3 P at 2.24 to 2.72 Å. At a charge of +1, it has 3 Fe at 2.25 to 2.29 Å and 3 P at 2.72 Å, where P had 3 Fe at 2.24 Å and 3 P at 2.24 to 2.72 Å.", "Not every starting structure settled in the search for a distortion that traps a hole at a charge of −1, so a lower state at a charge of 0 may have been missed.", "These further numbers aren't settled. A state at a charge of 0 isn't counted, since a carrier might trap itself more deeply. If it is counted, then by r²SCAN's own states, at +1, 0 and −1, (+1/0) lies 0.55 eV above the valence-band top, and (0/−1) lies 0.75 eV above the valence-band top.", "Whether a charge more positive than 0 is stable isn't known, since that turns on an energy that this method can't give.", "These numbers aren't settled, and are only for information. The charges that came out stable are +1 and −1. With the Fermi level at the valence-band top, the formation energy came out at 0.70 eV at a charge of +1 and 1.98 eV or less at 0. A bound isn't a run's energy, but that of the next charge with a weakly bound carrier added. Counted from the valence-band top, the runs put the level (+1/−1) at 0.65 eV.", "The remaining notes are on the crystal's structure and ground state.", "At its size, the gap in r²SCAN is typically 20 to 40% too narrow, by our tests, and can be under half the real one."]}, "run_times": {"this_property": ["Our DFT code, r²SCAN single point (6 atoms, 108 k-points): 5 s on 4 vCPUs (AMD EPYC).", "Our DFT code, HSE06 single point with band energies (6 atoms, 250 k-points, bands at 5 k-points): 66 s on 16 vCPUs (AMD EPYC).", "Our DFT code, r²SCAN single point with band energies (6 atoms, 270 k-points, bands at 4 k-points): 5 s on 4 vCPUs (AMD EPYC).", "Our DFT code, r²SCAN DFPT Γ-point phonons, permittivity and Born charges with their ground state (6 atoms, 320 k-points, further k-points of its own for the field's response): 24 s on 16 vCPUs (AMD EPYC).", "pydefect, finite-size charge corrections, 8 runs: 2 to 3 s each on 4 vCPUs (AMD EPYC), summing to 17 s.", "Its runs, timed or not, include those on the perfect crystal, and any on an element, but not those behind its hull of competing phases."]}}